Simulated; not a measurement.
{"formula": "Sb2TeSe2", "space_group": "R3m", "property": "effective masses", "method": {"name": "r²SCAN+rVV10 without spin–orbit coupling or phonons, as the bare bands' conductivity masses, averaged over each edge's carriers at 300 K", "program": "The DFT code and BoltzTraP2 26.3.1", "known_error": "In our tests on two lead chalcogenides, of whose gaps spin–orbit coupling takes much, masses without it were about four times the measured ones or more."}, "notes": ["A carrier's mass is the harmonic mean over directions.", "The distance to the next band is the least at one k-point, among the states within 0.1 eV of the edge.", "Coordinates of k are in the reciprocal axes of the conventional cell.", "The remaining notes are on the crystal's structure and ground state.", "The ground state's two gaps alone don't show whether spin–orbit coupling has inverted the bands.", "Without spin–orbit coupling, a narrow gap in r²SCAN+rVV10 of a compound of Sb, Te, Hg or Tl can be too wide as well as too narrow.", "With spin–orbit coupling a gap in r²SCAN+rVV10 is usually too narrow, unless the bands are inverted, so it needn't be nearer the real one than the gap without."], "caution": "Some of these results are doubtful; see the notes after them.", "structure": {"cell": {"a": 4.116, "c": 29.681}, "sites": [["Sb", "3a", 0, 0, 0], ["Sb", "3a", 0, 0, 0.2097], ["Te", "3a", 0, 0, 0.3928], ["Se", "3a", 0, 0, 0.6041], ["Se", "3a", 0, 0, 0.8258]], "relaxed_in": "r²SCAN+rVV10", "starting_structure": "a calculated one from the Materials Project"}, "values": {"electron_mass_mₑ": 0.38, "electron_masses_by_direction_mₑ": {"in the ab plane": 0.34, "along c": 0.5}, "electron_density_of_states_mass_mₑ": 0.83, "effective_density_of_conduction_states_at_300_K_per_cm3": 1.9e+19, "conduction_bottom_at": "near k = (0.02, 0.01, 0)", "distance_to_the_next_conduction_band_eV": 0.41, "hole_mass_mₑ": 0.35, "hole_masses_by_direction_mₑ": {"in the ab plane": 0.35, "along c": 0.35}, "hole_density_of_states_mass_mₑ": 0.82, "effective_density_of_valence_states_at_300_K_per_cm3": 1.9e+19, "valence_top_at": "near k = (0.02, 0.01, 0)", "distance_to_the_next_valence_band_eV": 0.63}, "ground_state": {"method": "r²SCAN+rVV10", "program": "dft", "energy_above_hull_meV_per_atom": 9, "magnetic_order": "none"}, "notes_on_the_results": {"notes": ["Spin–orbit coupling, which is left out, takes much of HSE06's gap, so the real masses may be far from these, and even several times lighter.", "Spin–orbit coupling may invert these bands, which would make these masses false.", "The remaining notes are on the crystal's structure and ground state.", "Learned potentials relaxed some other structures of this formula and put them higher, and DFT didn't calculate them, so one may still be lower."]}, "run_times": {"this_property": ["r²SCAN+rVV10 single point with band energies, 2 runs (5 atoms, 200 k-points): 14 s (bands at 2 k-points) and 16 s (bands at 49 k-points) on 4 vCPUs (AMD EPYC).", "r²SCAN+rVV10 single point with band energies, 5 runs (5 atoms, 200 k-points): from 11 s (bands at 320 k-points) to 19 s (bands at 254 k-points) on 16 vCPUs, summing to 75 s.", "BoltzTraP2, band interpolation and Boltzmann transport (5 atoms, 5 bands, 755 irreducible k-points): 36 s on 4 vCPUs (AMD EPYC).", "Together these used 24 vCPU-minutes."]}}